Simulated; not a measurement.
{"formula": "Ba2InAsTe5", "space_group": "Cmc2_1", "property": "effective masses", "method": {"name": "r²SCAN+rVV10 without spin–orbit coupling or phonons, as the bare bands' conductivity masses, averaged over each edge's carriers at 300 K", "program": "The DFT code and BoltzTraP2 26.3.1", "known_error": "In our tests against HSE06 with spin–orbit coupling, r²SCAN's mean masses were 8% off for the electrons of 12 semiconductors and 13% off for the holes of nine, which were mostly too light."}, "notes": ["A carrier's mass is the harmonic mean over directions.", "The distance to the next band is the least at one k-point, among the states within 0.1 eV of the edge.", "Spin–orbit coupling on its heavy atoms can change the masses markedly.", "Values are capped at 50 mₑ. A heavier mass is only rough, and the interpolation's noise can make it far too light.", "Coordinates of k are in the reciprocal axes of the conventional cell.", "The remaining notes are on the crystal's structure and ground state.", "Without spin–orbit coupling, a narrow gap in r²SCAN+rVV10 of a compound of Sb, Te, Hg or Tl can be too wide as well as too narrow.", "With spin–orbit coupling a gap in r²SCAN+rVV10 is usually too narrow, so it needn't be nearer the real one than the gap without."], "values": {"electron_mass_mₑ": 0.46, "electron_masses_by_direction_mₑ": {"along a": 0.17, "along c": 1.6, "along b": 6.4}, "electron_density_of_states_mass_mₑ": 1.3, "effective_density_of_conduction_states_at_300_K_per_cm3": 3.9e+19, "conduction_bottom_at": "near k = (0, 1, 0.17)", "distance_to_the_next_conduction_band_eV": 0.0, "hole_mass_mₑ": 0.59, "hole_masses_by_direction_mₑ": {"along c": 0.38, "along a": 0.42, "along b": "over 50"}, "hole_density_of_states_mass_mₑ": 1.8, "effective_density_of_valence_states_at_300_K_per_cm3": 6e+19, "valence_top_at": "near k = (0.26, 0.33, 0)", "distance_to_the_next_valence_band_eV": 0.18}, "structure": {"cell": {"a": 4.503, "b": 20.308, "c": 13.859}, "sites": [["Ba", "4a", 0, 0.1132, 0], ["Ba", "4a", 0, 0.1309, 0.3853], ["In", "4a", 0, 0.433, 0.2405], ["As", "4a", 0, 0.2208, 0.6683], ["Te", "4a", 0, 0.047, 0.6244], ["Te", "4a", 0, 0.281, 0.0369], ["Te", "4a", 0, 0.3039, 0.3184], ["Te", "4a", 0, 0.3503, 0.6906], ["Te", "4a", 0, 0.4969, 0.911]], "relaxed_in": "r²SCAN+rVV10", "starting_structure": "a calculated one from the Alexandria database"}, "ground_state": {"method": "r²SCAN+rVV10", "program": "dft", "energy_above_hull_meV_per_atom": 26, "magnetic_order": "none"}, "notes_on_the_results": {"notes": ["Holes, whose edge lies at a point near k = (0.26, 0.33, 0): 0.38 mₑ along c, 0.42 along a and 53 along b, with a harmonic mean of 0.59. Their density-of-states mass, with all bands and valleys, is 1.80 mₑ. At the edge's own wavevector, the next band lies 0.38 eV lower. Among the states within 0.1 eV of the edge, that vertical distance falls to about 0.18 eV."]}, "run_times": {"this_property": ["r²SCAN+rVV10 single point with band energies, 6 runs (18 atoms, 20 k-points): from 17 s (bands at 26 k-points) to 2.8 min (bands at 320 k-points) on 16 vCPUs (AMD EPYC), summing to 9.4 min.", "r²SCAN+rVV10 single point with band energies (18 atoms, 20 k-points, bands at 2 k-points): 26 s on 4 vCPUs (AMD EPYC).", "BoltzTraP2, band interpolation and Boltzmann transport (18 atoms, 6 bands, 639 irreducible k-points): 10 s on 4 vCPUs (AMD EPYC).", "Together these used 2.5 vCPU-hours."]}}